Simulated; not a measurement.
{"formula": "PbCO3", "space_group": "Pnma", "property": "point defect", "of": {"defect": "F on O's site", "site": ["O", "8d", 0.0906, 0.0351, 0.8155]}, "method": {"name": "DD-RSH-CAM supercell at one k-point, with the atoms held where r²SCAN left them after a search in PBEsol, and corrected for its size", "program": "VASP 6.6.1, with our DFT code for the band gap and the permittivities, and pydefect 0.10.1 for the correction", "known_error": "Seventeen donors' levels were 0.19 eV from measured ones on average, but the six deeper than 0.1 eV were 0.4 off and the worst 1.7."}, "notes": ["Charges from +1 to −1 were calculated, in a supercell of 80 atoms whose images lie 10.5 Å apart. There, at one mean-value k-point, away from Γ, VASP relaxed twelve defect structures with PBEsol, and then, with r²SCAN, the best at each charge that the defect held. A relaxation stops, often at its first step in the second functional, once it is predicted to gain under 4 meV more in the first or 8 meV in the second, and that gain is counted. One that runs out of steps may have up to 50 meV left. The size correction (after Kumagai and Oba) uses a static permittivity of 20 to 34 by axis. Of two sites it is on the one that is lowest at a charge of +1, by 0.03 eV in PBEsol. Its other charges were started only there, and on another site its levels may differ.", "Only the nearest neighbours are listed, so longer bonds may be left out.", "In our tests on nine oxides of Zn, Cd or main-group metals, DD-RSH-CAM's gap was always wider than the measured one, by 0.7 eV on average. So this gap may be too wide, and levels may lie nearer one edge or both than is given.", "The remaining notes are on the crystal's structure and ground state.", "The gap in r²SCAN is typically 20 to 30% too narrow, by our tests.", "With spin–orbit coupling a gap in r²SCAN is usually too narrow, so it needn't be nearer the real one than the gap without."], "caution": "Some of these results are doubtful; see the notes after them.", "structure": {"cell": {"a": 6.094, "b": 5.189, "c": 8.529}, "sites": [["Pb", "4c", 0.2459, 0.25, 0.0831], ["C", "4c", 0.0886, 0.25, 0.7397], ["O", "4c", 0.097, 0.25, 0.5888], ["O", "8d", 0.0906, 0.0351, 0.8155]], "relaxed_in": "r²SCAN", "starting_structure": "a calculated one from the Materials Project"}, "values": {"host_band_gap_eV": 5.91, "stable_charges": [1, -1], "transition_levels": [{"charges": "+1/-1", "above_valence_band_eV": 4.22, "below_conduction_band_eV": 1.69}]}, "ground_state": {"method": "r²SCAN", "program": "our DFT code", "energy_above_hull_meV_per_atom": 0, "magnetic_order": "none"}, "notes_on_the_results": {"notes": ["VASP then ran DD-RSH-CAM on three of the defect's structures and on the perfect cell, with the atoms held. Those are the states that were stable in r²SCAN or might become so, and the hybrid hasn't tested any other charge. The valence-band top is the perfect cell's highest level, moved by r²SCAN's step from its k-point to the true top, and the gap of 5.9 eV is DD-RSH-CAM's by our DFT code. These values leave out spin–orbit coupling, which narrows the ground state's gap by 0.27 eV. DD-RSH-CAM's share of exact exchange falls from 100% at short range to 26% at long range, which is the inverse of the crystal's electronic permittivity, and is half way between at 0.4 Å.", "As the Fermi level rises through the gap, the defect's charge goes from +1 to −1. (+1/−1) lies 4.22 eV above the valence-band top and 1.69 eV below the conduction-band bottom. It takes more than one electron at once (negative U), and there the charge 0 lies 0.60 eV higher.", "Counting from the valence-band top, the study from r²SCAN's energies, in HSE06's gap of 4.6 eV, has (+1/−1) at 3.17 eV. That puts (+1/−1) 1.46 eV below HSE06's conduction-band bottom.", "At a charge of +1, it has 1 C at 1.45 Å, where O had 1 C at 1.29 Å. At a charge of −1, it has 3 Pb at 2.37 to 2.54 Å and 4 O at 2.58 to 2.86 Å, where O had 1 C at 1.29 Å, 2 O at 2.23 Å and 1 Pb at 2.67 Å (of which 1 C is now 3.12 Å away), and lies 0.9 Å off the site, and one C atom has moved 1.0 Å away from the defect's site.", "At a charge of +1, DD-RSH-CAM leaves a force of 1.6 eV/Å, net of any in the perfect cell, on an atom, so that state might gain up to some tenths of an eV by relaxing.", "The remaining notes are on the crystal's structure and ground state.", "The crystal's relaxation began in space group P2_1/c with 20 atoms in the primitive cell, and ended within 0.03 Å of the higher symmetry of space group Pnma."]}, "run_times": {"this_property": ["Our DFT code, r²SCAN DFPT permittivity and Born charges with their ground state (20 atoms, 36 k-points, further k-points of its own for the field's response): 16 s on 16 vCPUs (Intel Xeon).", "Our DFT code, RPA@r²SCAN dielectric matrix at one q-point with its ground state (20 atoms, 2 k-points, 1,125 empty bands, 150 eV screening cutoff): 30 s on 16 vCPUs (Intel Xeon).", "Our DFT code, DD-RSH-CAM single point (20 atoms, 24 k-points): 42 s on 16 vCPUs (Intel Xeon).", "Our DFT code, DD-RSH-CAM's screened stand-in single point with band energies (20 atoms, 24 k-points, bands at 1 k-point): 69 s on 16 vCPUs (Intel Xeon).", "Our DFT code, r²SCAN single point, 2 runs (20 atoms): 13 s (36 k-points) and 24 s (144 k-points) on 4 vCPUs (AMD EPYC).", "Our DFT code, HSE06 single point with band energies (20 atoms, 24 k-points, bands at 1 k-point): 44 s on 16 vCPUs (AMD EPYC).", "Our DFT code, r²SCAN single point with band energies (20 atoms, 90 k-points, bands at 4 k-points): 19 s on 4 vCPUs (AMD EPYC).", "Our DFT code, r²SCAN DFPT Γ-point phonons, permittivity and Born charges with their ground state (20 atoms, 36 k-points, further k-points of its own for the field's response): 36 s on 16 vCPUs (AMD EPYC).", "pydefect, finite-size charge corrections, 13 runs: 2 to 4 s each on 4 vCPUs, summing to 29 s.", "Its runs, timed or not, include those on the perfect crystal, and the semilocal search for the defect's structures."]}}